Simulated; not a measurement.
{"formula": "KAsS3", "space_group": "P2_1", "property": "refractive index and optical absorption", "method": {"name": "r²SCAN+rVV10 by independent particles, moved to HSE06's gap, without excitons, local fields, phonons or spin–orbit coupling", "program": "dft", "known_error": "In our tests on 54 crystals with direct gaps over 1.2 eV, it missed the refractive index measured below the gap by 3% on average, while Abbe numbers were about a quarter too high, and absorption near the edge was often only half the measured."}, "notes": ["The onsets share the error of HSE06's gap. In our tests on 150 semiconductors to which it gave 1 to 4 eV, HSE06 missed the measured gap by 0.3 eV on average, and was up to about 1 eV too narrow in ionic ones.", "Coordinates of k are in the reciprocal axes of the conventional cell.", "The remaining notes are on the crystal's structure and ground state.", "The gap in r²SCAN+rVV10 is typically 20 to 30% too narrow, by our tests."], "structure": {"cell": {"a": 4.606, "b": 7.442, "c": 7.674, "beta": 98.87}, "sites": [["K", "2a", 0.0523, 0, 0.1839], ["As", "2a", 0.2751, 1.0218, 0.7556], ["S", "2a", 0.0974, 0.3729, 0.4314], ["S", "2a", 0.4102, 0.5684, 0.4565], ["S", "2a", 0.4836, 0.8117, 0.9199]], "relaxed_in": "r²SCAN+rVV10", "starting_structure": "a calculated one from the Alexandria database"}, "values": {"refractive_index_at_long_wavelengths": 2.34, "electronic_permittivity": 5.46, "refractive_index_at_589_nm": 2.53, "refractive_index_at_589_nm_by_polarisation": {"along b": 2.34, "at 12° from c": 2.47, "at 21° from a": 2.75}, "birefringence_at_long_wavelengths": 0.29, "birefringence_at_589_nm": 0.41, "abbe_number": null, "onset_of_direct_absorption_at_1_per_μm_eV": 2.75, "onset_above_band_gap_eV": 0.07, "onset_of_direct_absorption_at_10_per_μm_eV": 3.14, "direct_absorption_at_589_nm_per_μm": 0, "efficiency_of_an_ideal_solar_cell_0.5_μm_thick_by_direct_absorption_percent": 7.8}, "ground_state": {"method": "r²SCAN+rVV10", "program": "dft", "energy_above_hull_meV_per_atom": 0, "magnetic_order": "none"}, "notes_on_the_results": {"notes": ["Every transition is moved up by 0.64 eV, which makes the least direct gap 2.71 eV, as in HSE06. The band gap in HSE06 is 2.67 eV, and without phonons nothing is absorbed between the two.", "The transition across r²SCAN+rVV10's least direct gap, at the zone-boundary point k = (0.5, 0, 0), is weak: its Kane energy 2|p|²/m is 0.04 eV, as a mean over polarisations. The first transition at that point whose mean Kane energy is 1 eV or more lies 0.45 eV higher.", "Some polarisation reaches 1 per μm at 2.73 eV, and at 2.92 eV all of them do, a spread of 0.20 eV. The first polarisation lies at 27° from c and the last at 28° from a, 80° apart.", "Up to 10 eV, the mean ε₂, smoothed by 0.1 eV, has peaks of 5.6 at 3.6 eV, 5.5 at 4.5 eV and 6.3 at 8.6 eV.", "The mean index rises by 0.2081 from 656 to 486 nm, for an Abbe number of 7.4, which doesn't count, since the crystal absorbs at or near those wavelengths.", "Sunlight (AM1.5G) offers 4.3 mA/cm² above the band gap of 2.67 eV, of which a film 500 nm thick on a mirror, with no reflection at its front, absorbs 3.6. With only the radiative loss of a perfect absorber with that gap, a film's efficiency would be 7.8%."]}, "run_times": {"this_property": ["HSE06 single point with band energies (10 atoms, 45 k-points, bands at 9 k-points): 49 s on 16 vCPUs (Intel Xeon).", "r²SCAN+rVV10 single point with independent-particle optics (10 atoms, 60 k-points, 30-point k-mesh for the optics, 90 bands, k·p interpolation between the k-points): 26 s on 4 vCPUs (AMD EPYC).", "r²SCAN+rVV10 single point with independent-particle optics (10 atoms, 60 k-points, 1 k-point for the optics, 19 empty bands): 20 s on 4 vCPUs (AMD EPYC).", "Together these used 16 vCPU-minutes."]}}